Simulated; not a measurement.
{"formula": "ZrMn6Si6", "space_group": "P6/mmm", "property": "plasma frequency and Fermi velocity", "method": {"name": "r²SCAN", "program": "The DFT code and BoltzTraP2 26.3.1", "known_error": "In our tests on 28 metals, its plasma frequencies missed the measured ones by 13% in the median and were mostly too high, most of all in the magnets Fe and FeSn, at 1.7 and 2.6 times the measured."}, "notes": ["BoltzTraP2 interpolated the bands from 2349 irreducible k-points. The sums over the Fermi surface are at 300 K, without spin–orbit coupling. The plasma frequency is Drude's, unscreened. All electrons are taken to have one mean free path λ, which isn't calculated. Correlations that make electrons heavier are left out.", "These are the figures of the magnetic order that is given, and can change much with that order.", "The remaining notes are on the crystal's structure and ground state.", "r²SCAN can give a metal moments that are too large, or that the real one lacks, and can choose the wrong order."], "values": {"plasma_frequency_eV": 1.78, "rms_fermi_velocity_1e5_m_per_s": 2.7, "resistivity_times_mean_free_path_1e-16_ohm_m2": 44.0, "lowest_plasma_frequency_eV": 1.64, "highest_plasma_frequency_eV": 2.02, "resistivity_times_mean_free_path_along_best_axis_1e-16_ohm_m2": 37.4, "resistivity_times_mean_free_path_along_worst_axis_1e-16_ohm_m2": 48.3}, "structure": {"cell": {"a": 4.973, "c": 7.876}, "sites": [["Zr", "1a", 0, 0, 0], ["Mn", "6i", 0.5, 0, 0.2499], ["Si", "2c", "1/3", "2/3", 0], ["Si", "2d", "1/3", "2/3", 0.5], ["Si", "2e", 0, 0, 0.3458]], "relaxed_in": "r²SCAN", "starting_structure": "a calculated one, made by putting other elements into a structure from the Materials Project or the Crystallography Open Database and relaxing it with the learned potential PET-OMat"}, "ground_state": {"method": "r²SCAN", "program": "dft", "energy_above_hull_meV_per_atom": 3, "magnetic_order": "antiferromagnetic"}, "notes_on_the_results": {"notes": ["The plasma frequency is 1.64 eV in the ab plane and 2.02 along c, with a root mean square of 1.78. On their own k-mesh, these sums have 0.22 states per eV and atom at the Fermi level.", "The resistivity times λ is 48.3 × 10⁻¹⁶ Ω m² in the ab plane and 37.4 along c, with a harmonic mean of 44.0."]}, "run_times": {"this_property": ["r²SCAN single point with band energies, 19 runs (26 atoms, 400 k-points, spin-polarised): from 24 s (bands at 63 k-points) to 2.7 min (bands at 320 k-points) on 16 vCPUs (AMD EPYC), summing to 29 min.", "BoltzTraP2, band interpolation and Boltzmann transport, 6 runs (26 atoms): from 4 s (16 bands, 63 irreducible k-points) to 63 s (18 bands, 2,349 irreducible k-points) on 4 vCPUs (AMD EPYC), summing to 1.7 min.", "Together these used 7.9 vCPU-hours."]}}